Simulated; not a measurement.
{"formula": "Ba3InAlSn2", "space_group": "Imm2", "property": "plasma frequency and Fermi velocity", "method": {"name": "r²SCAN", "program": "The DFT code and BoltzTraP2 26.3.1", "known_error": "In our tests on 28 metals, its plasma frequencies missed the measured ones by 13% in the median and were mostly too high, most of all in the magnets Fe and FeSn, at 1.7 and 2.6 times the measured."}, "notes": ["BoltzTraP2 interpolated the bands from 373 irreducible k-points. The sums over the Fermi surface are at 300 K, without spin–orbit coupling. The plasma frequency is Drude's, unscreened. All electrons are taken to have one mean free path λ, which isn't calculated. Correlations that make electrons heavier are left out."], "structure": {"cell": {"a": 4.683, "b": 5.29, "c": 21.038}, "sites": [["Ba", "2a", 0, 0, 0], ["Ba", "2a", 0, 0, 0.3649], ["Ba", "2b", 0, 0.5, 0.6811], ["In", "2b", 0, 0.5, 0.2425], ["Al", "2b", 0, 0.5, 0.1167], ["Sn", "2a", 0, 0, 0.5454], ["Sn", "2a", 0, 0, 0.823]], "relaxed_in": "r²SCAN", "starting_structure": "a calculated one from the Open Quantum Materials Database"}, "values": {"plasma_frequency_eV": 1.98, "rms_fermi_velocity_1e5_m_per_s": 3.87, "resistivity_times_mean_free_path_1e-16_ohm_m2": 51.0, "lowest_plasma_frequency_eV": 0.66, "highest_plasma_frequency_eV": 2.63, "resistivity_times_mean_free_path_along_best_axis_1e-16_ohm_m2": 29.5, "resistivity_times_mean_free_path_along_worst_axis_1e-16_ohm_m2": 435}, "ground_state": {"method": "r²SCAN", "program": "dft", "energy_above_hull_meV_per_atom": 9, "magnetic_order": "none"}, "notes_on_the_results": {"notes": ["The plasma frequency is 2.63 eV along a, 2.11 along b and 0.66 along c, with a root mean square of 1.98. On their own k-mesh, these sums have 0.37 states per eV and atom at the Fermi level.", "The resistivity times λ is 29.5 × 10⁻¹⁶ Ω m² along a, 44.4 along b and 435 along c, with a harmonic mean of 51.0."]}, "run_times": {"this_property": ["r²SCAN single point with band energies (7 atoms, 240 k-points, bands at 62 k-points): 39 s on 4 vCPUs (AMD EPYC).", "r²SCAN single point with band energies, 4 runs (7 atoms, 240 k-points): from 12 s (bands at 145 k-points) to 23 s (bands at 320 k-points) on 16 vCPUs (AMD EPYC), summing to 77 s.", "BoltzTraP2, band interpolation and Boltzmann transport, 3 runs (7 atoms, 3 bands): from 3 s (62 irreducible k-points) to 4 s (373 irreducible k-points) on 4 vCPUs (AMD EPYC), summing to 10 s.", "Together these used 24 vCPU-minutes."]}}